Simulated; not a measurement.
{"title": "The residual resistivity of NiSi2 (fluorite) with Al on sites of Si, 2.9 for each 100 of all its sites, which is 4% of its Si sites", "composition, at.%": {"Ni": 33.3, "Si": 63.8, "Al": 2.9}, "the perfect crystal": "NiSi2 (fluorite), Fm-3m (225)", "series": ["The residual resistivity of NiSi2 (fluorite) with Al on sites of Si", "The residual resistivity of NiSi2 (fluorite) with defects, about 3 for each 100 of all the crystal's sites", "The residual resistivity of silicides with Al on sites of Si, about 3 for each 100 of all the crystal's sites"], "method": "The Kubo–Greenwood formula, summed by our own script on the levels and velocities of plane-wave PAW DFT in VASP 6.6.1, in r²SCAN, PBEsol and LDA, all on structures that PBEsol relaxed at 400 eV on 2×2×2 k-points. Each method has one self-consistent run on each cell, on 8 other inequivalent k-points, at 400 eV, with a Gaussian smearing of 0.1 eV and the PBE PAW datasets Al, Si and Ni. These cells have no spin, since PBEsol, begun with parallel moments, had kept none over 0.15 μB by the end of its relaxation, though its iterations can lose weak ones. A periodic cell conducts perfectly by itself, so each one's conductivity, as a mean over directions, was summed with an added scattering rate η of 0.1 to 0.5 eV (a Lorentzian's half width), and fitted to 1/(ρ + aη) + cη. The result is the cells' mean ρ, and the extrapolation is our own. The atoms are at rest, so it leaves out phonons, as well as grain boundaries, surfaces, spin–orbit coupling and localisation beyond the cell.", "structures found by": "Three supercells of different shapes each had 69 Ni and 138 Si sites. In each, 6 random Si atoms were replaced by Al. Each cell was shaken and relaxed on the learned potential PET-MAD, and PBEsol then relaxed its atoms and its cell. The disorder is frozen in, and wasn't annealed. We didn't calculate whether the crystal would hold so much, or would hold it in this form, so a real film may instead have other defects, clusters or a second phase.", "our tests": "We compared about 680 of our results with about 3 defects for each 100 sites, in PBEsol, with the dilute limit by another method and program, which they needn't match exactly. In hosts with ample carriers, about 530 defects with no spin gave a median of 0.99 times that limit, with four fifths between 0.78 and 1.22 times, and all between 0.3 and 2.5. Another 70 weak scatterers, whose limit is under 5 µΩ·cm, gave 0.8 to 2.3 times, and 34 that were run with spin 0.2 to 1.9. In semimetals and other hosts with few carriers, 46 gave 0.1 to 3.3 times. That leaves out the cases that we call unresolved and ten whose guests lay in another place, and no larger amount was compared. The functionals share these errors, so their spread is no bound on them.", "lab check": "This method narrowly passed its lab check on crystals. r²SCAN (or PBEsol, for three with moments) was off by a factor of 1.32 on average, where our limit for passing is 1.35, against the measured residual resistivities of 21 crystals with 2 to 26% of vacancies or solutes. It gave 0.6 to 1.3 times the measured value, but 3.5 times for one nitride whose perfect crystal is unstable. It put in the right order all ten pairs that differ only in amount, and whose measured values differ by over 20%. None had interstitials or exchanged atoms, and none was of NiAl, TiN, Ru, Mo, Rh or Ir.", "doubts": ["The perfect crystal should give zero, but gives 1.5 µΩ·cm in r²SCAN, 0.89 µΩ·cm in PBEsol and 0.79 µΩ·cm in LDA, as the fit can take low transitions between a crystal's own bands for scattering. This value may be too high by about as much.", "Some of these results are doubtful; see the notes after them."], "the methods' range, as % of their mean": 12, "each element's rough share of the states at the Fermi level within the atoms' spheres, in r²SCAN, %": {"Ni": 66, "Si": 34, "Al": 1}, "the first cell": {"vectors, Å": [[5.367, -8.06, 8.07], [-10.804, -8.124, -2.708], [8.073, -8.092, -10.807]], "atoms, Å": [["Al", 1.3, -14.84, -9.47], ["Al", 9.41, -12.11, -1.37], ["Al", 1.32, -12.14, 1.33], ["Al", 1.32, -12.14, -1.39], ["Al", -1.38, -12.13, 4.03], ["Al", 4.01, -14.83, -9.47], ["Si", 4.02, -12.14, -6.76], ["Si", 4.02, -12.15, -9.48], ["Si", 6.73, -9.43, -6.76], ["Si", 6.72, -9.44, -9.46], ["Si", -1.36, -14.85, -9.46], ["Si", 1.29, -17.57, -6.76], ["Si", 4.02, -14.83, -4.08], ["Si", 4.01, -14.84, -6.79], ["Si", 6.72, -12.12, -4.08], ["Si", 6.73, -12.13, -6.76], ["Si", -1.39, -17.55, -6.78], ["Si", -1.39, -17.56, -9.47], ["Si", 1.31, -14.84, -6.77], ["Si", 4.0, -17.53, -4.1], ["Si", 6.7, -14.83, -1.37], ["Si", 6.71, -14.83, -4.08], ["Si", 9.41, -12.12, -4.06], ["Si", 1.31, -17.53, -4.08], ["Si", 6.7, -17.53, -1.4], ["Si", 4.04, -6.75, -6.75], ["Si", 9.4, -14.8, -1.38], ["Si", 1.3, -20.22, -1.38], ["Si", 1.28, -20.24, -4.08], ["Si", 4.0, -17.52, -1.38], ["Si", -1.39, -12.15, -9.46], ["Si", 1.34, -9.46, -6.75], ["Si", -1.39, -14.85, -6.77], ["Si", 1.33, -12.15, -4.05], ["Si", 1.32, -12.15, -6.76], ["Si", 4.04, -9.42, -4.07], ["Si", 4.02, -9.44, -6.77], ["Si", -4.08, -14.85, -6.77], ["Si", -4.09, -14.86, -9.47], ["Si", -1.39, -12.13, -6.74], ["Si", 1.31, -14.84, -4.1], ["Si", 4.02, -12.14, -1.38], ["Si", 4.02, -12.13, -4.09], ["Si", 6.71, -9.42, -1.37], ["Si", 6.7, -9.41, -4.09], ["Si", -1.4, -14.87, -4.09], ["Si", 1.31, -17.5, -1.38], ["Si", 4.03, -14.85, 1.33], ["Si", 4.03, -14.85, -1.41], ["Si", 6.7, -12.12, 1.33], ["Si", 6.71, -12.12, -1.38], ["Si", -1.39, -17.53, -1.38], ["Si", -1.4, -17.55, -4.08], ["Si", 1.32, -14.83, -1.38], ["Si", 6.68, -14.83, 1.32], ["Si", -6.77, -12.16, -6.77], ["Si", 9.39, -12.1, 1.3], ["Si", -4.06, -9.45, -6.75], ["Si", -4.08, -12.15, -6.77], ["Si", -1.36, -9.46, -4.05], ["Si", -1.37, -9.46, -6.76], ["Si", 1.34, -6.75, -4.06], ["Si", -1.39, -12.15, -4.08], ["Si", 1.33, -9.45, -1.37], ["Si", 1.33, -9.44, -4.07], ["Si", 4.03, -6.73, -1.36], ["Si", 4.02, -6.74, -4.07], ["Si", -4.08, -12.15, -4.07], ["Si", -1.39, -14.84, -1.38], ["Si", 4.02, -9.42, 1.33], ["Si", 4.02, -9.43, -1.38], ["Si", -4.07, -14.84, -1.37], ["Si", -4.09, -14.85, -4.07], ["Si", -1.36, -12.14, -1.37], ["Si", 1.33, -14.83, 1.31], ["Si", 4.01, -12.11, 4.02], ["Si", 4.0, -12.13, 1.32], ["Si", 6.71, -9.41, 4.03], ["Si", 6.71, -9.42, 1.32], ["Si", -1.38, -14.83, 1.33], ["Si", 1.33, -4.05, -4.06], ["Si", -6.76, -9.46, -4.05], ["Si", -1.4, -17.52, 1.3], ["Si", -4.05, -6.78, -4.04], ["Si", -4.07, -9.46, -4.06], ["Si", -1.36, -6.75, -1.37], ["Si", -1.37, -6.75, -4.07], ["Si", 1.34, -4.05, -1.35], ["Si", -4.07, -12.15, -1.37], ["Si", -1.39, -9.42, 1.33], ["Si", -1.38, -9.44, -1.4], ["Si", 1.33, -6.74, 1.34], ["Si", 1.32, -6.75, -1.37], ["Si", -6.77, -12.15, -1.37], ["Si", -6.77, -12.16, -4.08], ["Si", -4.06, -9.45, -1.36], ["Si", -1.37, -12.14, 1.33], ["Si", 1.33, -9.41, 4.02], ["Si", 1.31, -9.44, 1.33], ["Si", 4.04, -6.72, 4.03], ["Si", 4.02, -6.73, 1.33], ["Si", -4.06, -12.13, 1.32], ["Si", -1.41, -14.83, 4.04], ["Si", -4.04, -4.04, -1.38], ["Si", 1.3, -12.12, 4.0], ["Si", 4.02, -9.41, 6.72], ["Si", 4.03, -9.4, 4.03], ["Si", -4.09, -14.84, 4.02], ["Si", -4.07, -14.83, 1.31], ["Si", -9.46, -9.48, -4.06], ["Si", -6.76, -6.76, -1.34], ["Si", -6.77, -9.46, -1.37], ["Si", -4.08, -6.74, -1.37], ["Si", 6.72, -12.14, -9.46], ["Si", -1.36, -4.06, -1.36], ["Si", -9.47, -9.48, -1.37], ["Si", -4.08, -9.42, 1.31], ["Si", 6.71, -14.83, -6.76], ["Si", -1.39, -6.75, 1.33], ["Si", 9.41, -12.13, -6.76], ["Si", 1.33, -4.04, 1.33], ["Si", 1.31, -17.54, -9.46], ["Si", -4.07, -12.13, 4.02], ["Si", 6.7, -17.52, -4.07], ["Si", -1.38, -9.44, 4.01], ["Si", 9.41, -14.82, -4.07], ["Si", 1.32, -6.73, 4.03], ["Si", 1.32, -20.24, -6.78], ["Si", -6.77, -12.14, 1.32], ["Si", 4.01, -17.55, -6.75], ["Si", 6.67, -20.19, -4.13], ["Si", 4.03, -9.45, -9.45], ["Si", 9.41, -17.5, -4.08], ["Si", 12.11, -14.81, -1.38], ["Si", 12.11, -14.82, -4.1], ["Si", 3.99, -20.24, -4.07], ["Si", -1.41, -14.88, -12.15], ["Si", 1.32, -12.16, -9.47], ["Ni", -0.07, -16.25, -10.85], ["Ni", 2.66, -13.43, -10.88], ["Ni", 5.38, -10.79, -10.81], ["Ni", -0.05, -18.91, -8.13], ["Ni", 2.65, -16.25, -8.06], ["Ni", 5.4, -13.46, -8.08], ["Ni", 8.07, -10.79, -8.11], ["Ni", 2.65, -18.9, -5.41], ["Ni", 5.36, -16.18, -5.42], ["Ni", 8.07, -13.48, -5.42], ["Ni", 5.33, -18.86, -2.74], ["Ni", 8.05, -16.17, -2.72], ["Ni", 10.79, -13.49, -2.76], ["Ni", -2.74, -13.52, -10.79], ["Ni", -2.73, -16.2, -8.13], ["Ni", -0.07, -13.46, -8.08], ["Ni", 2.68, -10.81, -8.12], ["Ni", 5.38, -8.1, -8.11], ["Ni", -0.05, -16.2, -5.43], ["Ni", 2.67, -13.49, -5.42], ["Ni", 5.37, -10.78, -5.43], ["Ni", -0.02, -18.85, -2.7], ["Ni", 2.66, -16.18, -2.75], ["Ni", 5.37, -13.48, -2.74], ["Ni", 8.02, -10.74, -2.76], ["Ni", 5.36, -16.2, -0.04], ["Ni", 8.01, -13.49, 0.0], ["Ni", -5.43, -13.51, -8.12], ["Ni", -2.73, -10.8, -8.1], ["Ni", -2.75, -13.5, -5.42], ["Ni", -0.01, -10.8, -5.4], ["Ni", 2.68, -8.1, -5.42], ["Ni", -2.75, -16.2, -2.73], ["Ni", -0.07, -13.53, -2.77], ["Ni", 2.71, -10.75, -2.76], ["Ni", 5.37, -8.06, -2.71], ["Ni", -0.04, -16.17, -0.03], ["Ni", 2.74, -13.55, -0.04], ["Ni", 5.36, -10.78, -0.03], ["Ni", 5.36, -13.46, 2.68], ["Ni", 8.05, -10.76, 2.67], ["Ni", -5.42, -10.81, -5.42], ["Ni", -2.7, -8.13, -5.39], ["Ni", -5.43, -13.5, -2.72], ["Ni", -2.73, -10.81, -2.73], ["Ni", -0.01, -8.09, -2.73], ["Ni", 2.68, -5.39, -2.71], ["Ni", -2.72, -13.48, -0.03], ["Ni", -0.09, -10.73, -0.03], ["Ni", 2.67, -8.09, -0.02], ["Ni", -2.75, -16.19, 2.67], ["Ni", -0.03, -13.56, 2.68], ["Ni", 2.7, -10.74, 2.71], ["Ni", 5.38, -8.06, 2.68], ["Ni", 5.36, -10.77, 5.37], ["Ni", -8.11, -10.82, -2.72], ["Ni", -5.42, -8.12, -2.7], ["Ni", -2.71, -5.4, -2.72], ["Ni", -5.42, -10.8, -0.02], ["Ni", -2.7, -8.11, -0.07], ["Ni", -0.02, -5.4, -0.01], ["Ni", -5.41, -13.48, 2.66], ["Ni", -2.76, -10.76, 2.64], ["Ni", -0.03, -8.07, 2.68], ["Ni", 2.68, -5.38, 2.68], ["Ni", -2.79, -13.51, 5.4], ["Ni", 0.0, -10.72, 5.38], ["Ni", 2.68, -8.06, 5.37], ["Ni", -0.01, -0.01, -0.01]]}, "notes_on_the_results": {"doubts": ["In PBEsol and LDA the cells differ so much that the value is over 15% unsure.", "In r²SCAN, PBEsol and LDA a higher range of η moves the value by over 20%."]}, "run_times": ["relaxations with the learned potential PET-MAD, and not DFT, 4 runs (207 atoms): 22 to 50 s each on 4 vCPUs (AMD EPYC, Intel Xeon).", "PBEsol test for moments, in VASP, 4 runs (207 atoms): 1,046 to 1,670 s each on 32 vCPUs (AMD EPYC, Intel Xeon).", "PBEsol relaxation, in VASP, 4 runs (207 atoms): 783 to 1,448 s each on 32 vCPUs (AMD EPYC).", "r²SCAN single point with optical matrix elements, in VASP, 6 runs (207 atoms): 1,593 to 3,697 s each on 32 vCPUs (AMD EPYC).", "PBEsol single point with optical matrix elements, in VASP, 6 runs (207 atoms): 1,027 to 1,651 s each on 32 vCPUs (AMD EPYC, Intel Xeon).", "LDA single point with optical matrix elements, in VASP, 6 runs (207 atoms): 1,118 to 2,445 s each on 32 vCPUs (AMD EPYC)."]}